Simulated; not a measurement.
{"formula": "Na2CeWN4", "space_group": "Pmn2_1", "property": "electric field gradients and quadrupole couplings", "method": {"name": "r²SCAN", "program": "dft", "known_error": "In our tests on 74 crystals, 83 quadrupole couplings of various elements lay typically 10% from the measured ones, and within 25% four times in five, though small ones can be far off."}, "notes": ["The gradients are for atoms at rest. Vzz is the tensor's principal value of largest size. A coupling is the size of eQVzz/h, for the isotope's tabulated quadrupole moment Q (Stone, IAEA, INDC(NDS)-0833, 2021). A site's number counts its element's sites in the structure's order.", "Spin–orbit coupling is left out, which can move the gradients at and beside Ce and W. In our tests it moved some heavy elements' by next to nothing, and Bi's in Bi₂Se₃ by over half.", "We haven't compared a gradient at W with measurement, so the known error doesn't cover it.", "The remaining notes are on the crystal's structure and ground state.", "The gap in r²SCAN is typically 20 to 30% too narrow, by our tests.", "With spin–orbit coupling a gap in r²SCAN is usually too narrow, so it needn't be nearer the real one than the gap without."], "caution": "Some of these results are doubtful; see the notes after them.", "structure": {"cell": {"a": 7.127, "b": 7.007, "c": 5.113}, "sites": [["Na", "4b", 0.2448, 0.1454, 0], ["Ce", "2a", 0, 0.3597, 0.4998], ["W", "2a", 0, 0.6782, 0.0468], ["N", "2a", 0, 0.4164, 0.971], ["N", "2a", 0, 0.6615, 0.4043], ["N", "4b", 0.2287, 0.8025, 0.9676]], "relaxed_in": "r²SCAN", "starting_structure": "a calculated one from the Alexandria database"}, "values": {"sites": {"Na": {"Vzz_1e21_V_per_m2": 1.14, "asymmetry": 0.95, "Vzz_axis": "at 56° to its shortest bond (to N)", "isotope": "23Na", "quadrupole_coupling_size_MHz": 2.86, "highest_NQR_line_MHz": 1.63}, "Ce": {"Vzz_1e21_V_per_m2": 7.19, "asymmetry": 0.49}, "W": {"Vzz_1e21_V_per_m2": 29.7, "asymmetry": 0.44}, "N1": {"Vzz_1e21_V_per_m2": -2.07, "asymmetry": 0.2, "isotope": "14N", "quadrupole_coupling_size_MHz": 1.02, "highest_NQR_line_MHz": 0.818}, "N2": {"Vzz_1e21_V_per_m2": -0.71, "asymmetry": 0.82, "isotope": "14N", "quadrupole_coupling_size_MHz": 0.352, "highest_NQR_line_MHz": 0.336}, "N3": {"Vzz_1e21_V_per_m2": -1.41, "asymmetry": 0.7, "isotope": "14N", "quadrupole_coupling_size_MHz": 0.694, "highest_NQR_line_MHz": 0.642}}}, "ground_state": {"method": "r²SCAN", "program": "dft", "energy_above_hull_meV_per_atom": 62, "magnetic_order": "none"}, "notes_on_the_results": {"notes": ["Where the asymmetry is near 1, Vzz's sign and axis say little."]}, "run_times": {"this_property": ["r²SCAN single point with electric field gradients (16 atoms, 160 k-points): 1.8 min on 4 vCPUs (Intel Xeon)."]}}